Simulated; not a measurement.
{"formula": "BiAlO3", "space_group": "P2_1/c", "property": "refractive index and optical absorption", "method": {"name": "r²SCAN by independent particles, moved to HSE06's gap, without excitons, local fields, phonons or spin–orbit coupling", "program": "dft", "known_error": "In our tests on 54 crystals with direct gaps over 1.2 eV, it missed the refractive index measured below the gap by 3% on average, while Abbe numbers were about a quarter too high, and absorption near the edge was often only half the measured."}, "notes": ["If p, d or f levels of Bi form a band edge, spin–orbit coupling mixes them, which can brighten a weak or forbidden transition, though not one that parity forbids, and can shrink the spread between polarisations.", "The onsets share the error of HSE06's gap. In our tests on 56 compounds of Tl, Pb or Bi, HSE06 without spin–orbit coupling missed the measured gap by 0.5 eV on average, and was usually too wide.", "Coordinates of k are in the reciprocal axes of the conventional cell.", "The remaining notes are on the crystal's structure and ground state.", "With spin–orbit coupling a gap in r²SCAN is usually too narrow, so it needn't be nearer the real one than the gap without."], "caution": "Some of these results are doubtful; see the notes after them.", "values": {"refractive_index_at_long_wavelengths": 2.04, "electronic_permittivity": 4.17, "refractive_index_at_589_nm": 2.1, "refractive_index_at_589_nm_by_polarisation": {"along b": 2.05, "at 14° from c": 2.08, "at 42° from a": 2.16}, "birefringence_at_long_wavelengths": 0.095, "birefringence_at_589_nm": 0.107, "abbe_number": 26, "onset_of_direct_absorption_at_1_per_μm_eV": 4.55, "onset_above_band_gap_eV": 0.4, "onset_of_direct_absorption_at_10_per_μm_eV": 4.81, "direct_absorption_at_589_nm_per_μm": 0, "efficiency_of_an_ideal_solar_cell_0.5_μm_thick_by_direct_absorption_percent": 0.0}, "structure": {"cell": {"a": 7.154, "b": 5.027, "c": 8.712, "beta": 117.71}, "sites": [["Bi", "4e", 0.2103, 0.2235, 0.1193], ["Al", "4e", 0.4057, 0.7399, 0.4871], ["O", "4e", 0.1531, 0.6453, 0.472], ["O", "4e", 0.3348, 0.0708, 0.382], ["O", "4e", 0.4769, 0.5474, 0.3478]], "relaxed_in": "r²SCAN", "starting_structure": "a calculated one from the Alexandria database"}, "ground_state": {"method": "r²SCAN", "program": "dft", "energy_above_hull_meV_per_atom": 103, "magnetic_order": "none"}, "notes_on_the_results": {"notes": ["Every transition is moved up by 0.76 eV, which makes the least direct gap 4.43 eV, as in HSE06. The band gap in HSE06 is 4.15 eV, and without phonons nothing is absorbed between the two.", "The transition across r²SCAN's least direct gap, at the zone-boundary point k = (0.5, 0, 0), is weak: its Kane energy 2|p|²/m is 0.01 eV, as a mean over polarisations. The first transition at that point whose mean Kane energy is 1 eV or more lies 1.57 eV higher.", "Some polarisation reaches 1 per μm at 4.52 eV, and at 4.74 eV all of them do, a spread of 0.22 eV. The first polarisation lies at 43° from a and the last at 30° from a, 73° apart.", "Up to 11 eV, the mean ε₂, smoothed by 0.1 eV, has a peak of 6.6 at 6.9 eV.", "Spin–orbit coupling, which is left out, narrows the least direct gap by 0.25 eV, and may move the onsets by as much.", "The remaining notes are on the crystal's structure and ground state.", "Another structure of this formula, one built by analogy with a form of BiGaO₃, in space group Pcca, lies 57 meV per atom below the crystal.", "Another structure of this formula, a measured one (COD 4002369) in space group R3c, lies 50 meV per atom below the crystal.", "Without spin–orbit coupling, a wide gap in r²SCAN of an oxide of Bi is typically within about 10% of the measured edge of absorption."]}, "run_times": {"this_property": ["HSE06 single point with band energies (20 atoms, 24 k-points, bands at 6 k-points): 12 s on 16 vCPUs (AMD EPYC).", "r²SCAN single point with independent-particle optics (20 atoms, 72 k-points, 36-point k-mesh for the optics, 132 bands, k·p interpolation between the k-points): 1.8 min on 4 vCPUs (Intel Xeon).", "r²SCAN single point with independent-particle optics (20 atoms, 72 k-points, 1 k-point for the optics, 35 empty bands): 37 s on 4 vCPUs (Intel Xeon).", "Together these used 13 vCPU-minutes."]}}